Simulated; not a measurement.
{"formula": "Ti2O3", "space_group": "P-1", "property": "a calculation that gave no result", "of": {"calculation": "a search for hops in a learned potential", "settings": {"ion": "O", "by": "interstitial"}}, "method": {"name": "a search for hops in a learned potential, for the crystal as relaxed in r²SCAN+U (U = 1.4 eV on Ti)", "program": "UPET 0.3.1, and the DFT code"}, "notes": ["The remaining notes are on the crystal's structure and ground state.", "A real form can lie above another if it is made at high pressure or temperature. DFT can also misrank two forms, as r²SCAN puts rutile above anatase, and hcp Co above bcc.", "r²SCAN+U can choose the wrong magnetic order, or give one to a crystal that really has none.", "A U can give moments to a compound with one d electron that really has none, as it does the metal SrVO₃, and VO₂, whose ions really pair.", "With a U, an order of the d orbitals can distort a crystal far more than it really does."], "caution": "The crystal's structure or ground state is in some doubt; see the notes after the results.", "structure": {"cell": {"a": 5.151, "b": 5.219, "c": 5.5, "alpha": 118.08, "beta": 90.31, "gamma": 119.2}, "sites": [["Ti", "2i", 0.1432, 0.2901, 0.4471], ["Ti", "2i", 0.3527, 0.7088, 0.0561], ["O", "2i", 0.0566, 0.7963, 0.2407], ["O", "2i", 0.2418, 0.8114, 0.7491], ["O", "2i", 0.4601, 0.5027, 0.2542]], "relaxed_in": "r²SCAN+U (U = 1.4 eV on Ti)", "starting_structure": "a measured one from the Crystallography Open Database"}, "ground_state": {"method": "r²SCAN+U", "program": "dft", "energy_above_hull_meV_per_atom": 11, "magnetic_order": "antiferromagnetic", "kind_of_order_is_decided_in_this_method": false}, "notes_on_the_results": {"notes": ["No barrier is given for interstitial O, since the search in the learned potential failed to reach the saddle of a hop that may decide the barrier. So DFT had no sound path to calculate. The search ran in the learned potential PET-OMat, in a supercell of 80 atoms that repeats every 10.3 Å, with the crystal's lattice held. The interstitial and its saddles were then relaxed again in a cell of 320 atoms (15.1 Å), whose energies are given. The potential has no notion of charge. The interstitial can rest in several forms. Form A is a pair of O atoms 2.36 Å apart that share one O3 site. Form B, which is 0.05 eV lower, is at (0.17, 0.03, 0.02), with 4 Ti at 1.98 to 2.10 Å and 3 O at 2.21 to 2.32 Å. Form C, which is 0.05 eV higher, is a pair of O atoms 2.34 Å apart that share one O2 site. Form D, which is 0.03 eV higher, is a pair of O atoms 2.38 Å apart that share one O1 site. Energies are counted from the interstitial's lowest form. The interstitial's lowest hops are one from form B to form C, of 1.22 Å, with its saddle at 0.23 eV; one from form B to form A, in which 2 atoms move, but not in step, by 1.27 and 0.82 Å, at 0.33 eV; one from form B to form D, in which 2 atoms move together, by 1.28 and 1.18 Å, at 0.34 eV; one from form D to form C, in which 3 atoms move, but not in step, by 1.28, 1.22 and 1.17 Å, at 0.36 eV; one from form A to form C, in which 3 atoms move together, by 1.90, 1.24 and 1.23 Å, at 0.37 eV. Of 29 candidate hops, 23 were followed to a saddle. As the potential relaxes them, without DFT, the hops that it followed to a saddle cross the crystal along c at 0.37 eV, which is at best an upper limit. That figure doesn't count as a value. Halfway along, and roughly relaxed by the potential in the smaller cell, 3 hops whose saddles weren't reached lie at 0.14 eV, 0.33 eV and 0.35 eV. The search broke down there, so that is no result. Their bands had their highest images at 28.45 eV, 11.59 eV and 38.24 eV when given up, which is no result either. Every barrier, place, length and energy here, but the perfect crystal's, comes from structures that the learned potential relaxed and DFT didn't. Fixed settings of the search for hops, unless a run says otherwise: BFGS relaxes the defect's forms to 0.015 eV/Å or for 150 steps, whichever comes first. Each hop is first relaxed halfway along, in up to 5 of the roomiest ways past the atoms in between. Only hops that may bear on a barrier, and a few more, get a band, by one of those ways. Another way gets one only if its middle lies below that band's top, so a lower way can be missed. A band starts with 5 to 9 images between its ends, and has springs of 1 eV/Å² and the improved tangent. FIRE moves it to 0.3 eV/Å or for 25 steps, and then, with its top image climbing and looser limits for the others, to 0.04 eV/Å or for 80 steps. A band that passes a resting place is split there. A top image that hasn't settled is then moved on its own, by BFGS. A hop is given up if its ends relax to other places, if over 0.12 eV/Å is left on its top image, or if an atom jumps over 2.2 Å between images. In a larger cell BFGS relaxes each form and saddle to 0.01 eV/Å or for 110 steps, with a saddle kept from moving along its band. Any band still running 120 minutes into the search is stopped, and so is any relaxation at 180 minutes. Within one search, any second potential only recalculates the energies, with no atom moved, and its figures aren't given here.", "The remaining notes are on the crystal's structure and ground state.", "The crystal's structure is within 0.1 Å of space group C2/c.", "The crystal's relaxation began in space group R-3c with 10 atoms in the primitive cell, and didn't keep that symmetry.", "The crystal lies 11 meV per atom above another structure of this formula, one from OQMD in space group Immm.", "The magnetic order is undecided, since a last start reached a state below the one that is given, and no other orders were tried there.", "Relaxed from the opposed order's symmetrised structure and larger moments, the crystal reaches a state with parallel spins that lies 0.8 meV per Ti below the state that is given, with a gap of about 0.7 eV. So it would distort, and the values are the undistorted crystal's."]}, "run_times": {"this_calculation": ["The learned potential PET-OMat, relaxations and nudged elastic bands for an interstitial's hops, then single points of the smaller cell in MACE-MPA-0 (81 atoms, at least 23 paths, minima and saddles relaxed again with 321 atoms): 52 min on 16 vCPUs (AMD EPYC)."]}}